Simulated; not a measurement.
{"formula": "Ba2MgS3", "space_group": "Pnma", "property": "effective masses", "method": {"name": "r²SCAN+rVV10 without spin–orbit coupling or phonons, as the bare bands' conductivity masses, averaged over each edge's carriers at 300 K", "program": "The DFT code and BoltzTraP2 26.3.1", "known_error": "In our tests against HSE06 with spin–orbit coupling, r²SCAN's mean masses were 8% off for the electrons of 12 semiconductors and 13% off for the holes of nine, which were mostly too light."}, "notes": ["A carrier's mass is the harmonic mean over directions.", "The distance to the next band is the least at one k-point, among the states within 0.1 eV of the edge.", "The remaining notes are on the crystal's structure and ground state.", "The gap in r²SCAN+rVV10 is typically 20 to 30% too narrow, by our tests."], "structure": {"cell": {"a": 8.872, "b": 4.317, "c": 17.153}, "sites": [["Ba", "4c", 0.0823, 0.25, 0.2136], ["Ba", "4c", 0.2335, 0.25, 0.9547], ["Mg", "4c", 0.1233, 0.25, 0.6306], ["S", "4c", 0.0043, 0.25, 0.4011], ["S", "4c", 0.1785, 0.25, 0.7705], ["S", "4c", 0.3722, 0.25, 0.5722]], "relaxed_in": "r²SCAN+rVV10", "starting_structure": "a calculated one from the Open Quantum Materials Database"}, "values": {"electron_mass_mₑ": 0.5, "electron_masses_by_direction_mₑ": {"along b": 0.38, "along a": 0.53, "along c": 0.68}, "electron_density_of_states_mass_mₑ": 0.5, "effective_density_of_conduction_states_at_300_K_per_cm3": 9e+18, "conduction_bottom_at": "Γ", "distance_to_the_next_conduction_band_eV": 0.21, "hole_mass_mₑ": 1.4, "hole_masses_by_direction_mₑ": {"along c": 0.76, "along a": 1.7, "along b": 4.2}, "hole_density_of_states_mass_mₑ": 1.7, "effective_density_of_valence_states_at_300_K_per_cm3": 5.4e+19, "valence_top_at": "Γ", "distance_to_the_next_valence_band_eV": 0.01}, "ground_state": {"method": "r²SCAN+rVV10", "program": "dft", "energy_above_hull_meV_per_atom": 0, "magnetic_order": "none"}, "notes_on_the_results": {"notes": ["The remaining notes are on the crystal's structure and ground state.", "An estimate puts this formula's other structure higher. It rests on a stored DFT result in the DFT code's r²SCAN, shifted by a fit to the scale of the DFT code's r²SCAN+rVV10. Only the shift depends on a structure that a learned potential relaxed."]}, "run_times": {"this_property": ["r²SCAN+rVV10 single point with band energies, 6 runs (24 atoms, 16 k-points): from 16 s (bands at 24 k-points) to 53 s (bands at 320 k-points) on 16 vCPUs (AMD EPYC), summing to 3.6 min.", "BoltzTraP2, band interpolation and Boltzmann transport (24 atoms, 10 bands, 461 irreducible k-points): 8 s on 4 vCPUs (AMD EPYC).", "Together these used 58 vCPU-minutes."]}}